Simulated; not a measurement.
{"material": "amorphous Si₁₉Ge₁₄S₃₆Se₃₁", "family": "infrared chalcogenide glasses", "design": {"base": "S", "second": "Se", "second_percent": 31, "third": "Ge", "third_percent": 14, "fourth": "Si", "fourth_percent": 19}, "nominal_atomic_percent": {"Ge": 14.0, "S": 36.0, "Se": 31.0, "Si": 19.0}, "method": "One cell of this glass, which learned potentials quenched from the melt and DFT then relaxed. One cell's values scatter about the glass's. The melts were cooled under a load, which was chosen to bring six trial glasses near their measured densities. So fast a quench leaves more disorder than a real glass has, and the composition may really crystallise or unmix. VASP then calculated the cells in r²SCAN+rVV10 at one k-point, without spin. A cell counts as relaxed if no force is over 0.15 eV/Å. A learned potential proposes how the ions follow a strain or a field, and directions in which it slides are pinned. That can leave one cell's modulus a fifth too high. The moduli are Voigt's averages, an upper bound. Neighbours are counted within 0.4 Å of the sum of their covalent radii but not across four-membered rings, and their means are over the atoms. The mean bond length averages each kind of bond's median. The formation energy is from the elements' crystals and molecules, whose runs had their own cutoff and k-meshes, with no correction. The electrons' responses are plain r²SCAN's. The spectrum is of independent electrons on a finer mesh, with the empty bands raised by HSE06's shift. Tauc's line is fitted where α is 100,000 to 400,000 per cm. The index is at 1550 nm, from that spectrum alone. The index leaves out the defects' absorption, below the Tauc gap or under 0.25 eV in r²SCAN. A nearly gapless cell's index can be a fifth from the others'.", "check_against_measurements": {"summary": "Against measurements on chalcogenide films and glasses, this method's mean error, and its root-mean-square error in a change, were: density 3% low and 4% (32 cases, and 1 with no value); Young's modulus 14% low and 20% (32 cases); index 7% high and 11% (18 cases); dielectric constant κ 4% high and 24% (8 cases, and 2 with no value); Tauc gap 22% low and 29% (27 cases). Over amorphous materials of all sorts, they were 1% high and 2% for 50 bond lengths, and 1% high and 13% for 53 coordination numbers. Between like materials the Tauc gap did no better than predicting no change. There were too few cases to judge dielectric constant κ. No formation energy or thermal conductivity was compared.", "properties": {"density": {"bar": "met", "least_change_taken_as_resolved": "10%"}, "Young's modulus": {"bar": "missed, with an error in a change of 20%, against a bar of 13% and 44% for predicting no change", "least_change_taken_as_resolved": "22%"}, "refractive index": {"bar": "missed, with an error in a change of 11%, against a bar of 3.5% and 22% for predicting no change", "least_change_taken_as_resolved": "13%"}, "mean bond length": {"bar": "missed, with an error in a change of 2.7% among films, against a bar of 2% and 22% for predicting no change", "least_change_taken_as_resolved": "4%"}, "mean coordination number": {"bar": "missed, with an error in a change of 13% (15% among films), against a bar of 10% and 69% for predicting no change", "least_change_taken_as_resolved": "17%"}}, "failed": {"Tauc gap, between like materials": "an error in a change of 29%, against a bar of 9% and 24% for predicting no change"}}, "atoms_in_the_cell": {"Ge": 14, "S": 36, "Se": 31, "Si": 19}, "density_g_per_cm3": 2.878, "youngs_modulus_gpa": 11.728, "mean_coordination": 2.66, "mean_bond_length_angstrom": 2.248, "formation_energy_ev_per_atom": -0.415, "bulk_modulus_gpa": 10.721, "shear_modulus_gpa": 4.45, "failures": [], "structure_from_the_learned_potential": {"cubic_cell_side_angstrom": 14.244, "positions_angstrom": {"Ge": [[1.451, 9.02, 6.262], [11.725, 11.481, 3.354], [8.225, 6.1, 2.103], [9.603, 13.14, 8.145], [3.111, 9.215, 3.857], [4.405, 8.691, 12.523], [1.026, 7.909, 13.704], [13.898, 3.68, 7.721], [6.456, 8.723, 9.739], [12.241, 8.88, 5.549], [7.381, 5.979, 7.976], [8.86, 4.11, 10.606], [7.373, 5.903, 4.999], [9.842, 2.106, 7.493]], "S": [[14.159, 5.351, 6.085], [2.34, 1.167, 11.483], [13.833, 6.956, 12.293], [2.247, 13.911, 6.492], [7.781, 7.431, 0.36], [5.75, 12.945, 6.695], [7.614, 13.0, 0.152], [9.624, 4.767, 0.963], [8.879, 2.383, 12.07], [0.129, 3.009, 13.691], [8.857, 5.185, 6.515], [7.891, 13.835, 9.447], [2.672, 10.503, 2.017], [4.798, 9.04, 8.279], [5.607, 1.862, 11.671], [9.092, 0.464, 2.897], [13.731, 5.364, 9.402], [11.422, 9.238, 11.197], [3.189, 10.377, 5.748], [4.292, 13.866, 13.859], [13.24, 1.241, 10.961], [3.607, 3.21, 14.106], [1.807, 1.031, 1.981], [4.72, 0.975, 8.722], [0.52, 7.357, 1.534], [6.834, 2.017, 0.813], [6.588, 4.761, 13.283], [3.041, 12.102, 8.972], [5.861, 7.409, 11.432], [1.333, 7.897, 8.157], [10.597, 10.248, 4.863], [10.946, 12.798, 11.896], [1.754, 7.624, 4.515], [11.11, 0.457, 8.381], [13.592, 12.017, 10.193], [8.255, 7.903, 8.757]], "Se": [[2.016, 3.004, 8.253], [3.238, 7.082, 13.771], [12.373, 13.543, 4.316], [5.585, 6.354, 6.47], [8.906, 13.047, 5.881], [9.714, 6.019, 11.742], [0.261, 10.126, 13.292], [10.757, 2.331, 5.298], [1.514, 4.39, 2.438], [10.649, 11.796, 1.25], [14.165, 13.568, 13.58], [7.908, 11.056, 3.126], [5.646, 10.325, 13.863], [13.708, 10.571, 2.498], [5.405, 14.04, 2.979], [5.199, 8.421, 3.038], [2.892, 9.907, 11.239], [5.616, 11.706, 3.247], [8.728, 7.508, 3.898], [11.404, 8.356, 0.377], [0.245, 1.981, 5.11], [6.705, 4.469, 9.657], [13.892, 10.494, 6.074], [10.338, 10.97, 8.685], [12.428, 7.235, 3.832], [7.514, 2.065, 6.888], [6.618, 4.678, 3.139], [10.566, 3.85, 8.971], [6.491, 10.974, 10.478], [11.808, 7.699, 7.543], [3.727, 2.585, 4.887]], "Si": [[0.457, 1.271, 12.514], [3.898, 1.497, 12.884], [4.375, 10.609, 9.655], [4.717, 10.131, 1.625], [8.502, 5.675, 13.623], [8.781, 12.819, 1.941], [7.001, 2.705, 13.03], [10.299, 0.171, 4.668], [6.032, 0.054, 0.768], [12.968, 13.477, 11.642], [13.01, 8.452, 2.003], [3.95, 13.529, 7.678], [6.583, 0.277, 7.929], [1.858, 2.463, 3.592], [2.147, 1.818, 6.379], [11.625, 11.272, 10.548], [12.759, 8.743, 12.8], [13.868, 6.612, 7.735], [1.742, 2.833, 0.83]]}}, "structure_relaxed_by_dft": {"cubic_cell_side_angstrom": 14.38, "positions_angstrom": {"Ge": [[1.463, 9.072, 6.312], [11.827, 11.547, 3.466], [8.222, 6.164, 2.06], [9.664, 13.295, 8.323], [3.132, 9.293, 3.899], [4.399, 8.809, 12.608], [0.993, 7.989, 13.842], [13.948, 3.707, 7.757], [6.482, 8.801, 9.832], [12.381, 8.952, 5.615], [7.426, 6.07, 8.017], [8.924, 4.22, 10.635], [7.43, 5.996, 5.012], [9.917, 2.144, 7.623]], "S": [[14.314, 5.407, 6.129], [2.45, 1.13, 11.591], [13.919, 7.046, 12.416], [2.279, 14.081, 6.537], [7.743, 7.481, 0.302], [5.803, 13.123, 6.728], [7.741, 13.062, 0.246], [9.621, 4.838, 0.905], [8.976, 2.467, 12.084], [0.245, 2.929, 13.817], [8.92, 5.3, 6.544], [7.871, 13.939, 9.552], [2.663, 10.557, 2.032], [4.835, 9.152, 8.352], [5.697, 1.893, 11.718], [9.16, 0.412, 3.029], [13.833, 5.427, 9.447], [11.446, 9.391, 11.443], [3.193, 10.451, 5.804], [4.462, 14.001, 13.926], [13.49, 1.166, 11.066], [3.724, 3.192, 14.216], [1.94, 1.03, 1.995], [4.751, 1.01, 8.75], [0.524, 7.435, 1.562], [7.013, 2.012, 0.709], [6.63, 4.777, 13.303], [3.116, 12.236, 9.012], [5.857, 7.491, 11.537], [1.337, 7.955, 8.213], [10.702, 10.3, 4.962], [11.135, 12.96, 12.091], [1.801, 7.671, 4.564], [11.123, 0.522, 8.633], [13.708, 12.046, 10.349], [8.294, 7.996, 8.829]], "Se": [[1.99, 3.047, 8.28], [3.225, 7.211, 13.886], [12.452, 13.629, 4.427], [5.633, 6.444, 6.493], [9.005, 13.151, 6.045], [9.735, 6.124, 11.834], [0.241, 10.203, 13.427], [10.879, 2.274, 5.428], [1.627, 4.393, 2.394], [10.723, 11.864, 1.384], [0.035, 13.64, 13.694], [7.888, 11.197, 3.284], [5.631, 10.426, 13.979], [13.805, 10.66, 2.534], [5.507, 14.231, 2.945], [5.271, 8.598, 3.081], [2.894, 10.038, 11.315], [5.595, 11.886, 3.228], [8.81, 7.556, 3.843], [11.524, 8.405, 0.431], [0.285, 2.009, 5.07], [6.75, 4.57, 9.711], [14.042, 10.565, 6.118], [10.402, 11.125, 8.895], [12.569, 7.316, 3.883], [7.594, 2.081, 7.01], [6.631, 4.765, 3.161], [10.669, 3.955, 9.029], [6.522, 11.05, 10.585], [11.956, 7.765, 7.598], [3.765, 2.61, 4.934]], "Si": [[0.57, 1.204, 12.62], [4.02, 1.498, 12.972], [4.409, 10.719, 9.729], [4.703, 10.237, 1.615], [8.503, 5.74, 13.701], [8.857, 12.9, 2.074], [7.104, 2.732, 13.062], [10.381, 0.119, 4.798], [6.182, 0.057, 0.733], [13.173, 13.553, 11.78], [13.145, 8.522, 2.049], [3.994, 13.691, 7.709], [6.623, 0.287, 8.006], [1.934, 2.476, 3.596], [2.154, 1.859, 6.42], [11.719, 11.4, 10.748], [12.849, 8.823, 12.965], [14.014, 6.66, 7.776], [1.868, 2.8, 0.814]]}}, "run_times": ["melt and quench on a learned NEP in LAMMPS, and an anneal on PET-MAD-S 1.6, 6 runs (100 atoms): 1,028 to 1,270 s each on 4 vCPUs (AMD EPYC).", "r²SCAN+rVV10 relaxation in VASP, 6 runs (100 atoms): 524 to 1,717 s each on 16 vCPUs (AMD EPYC, Intel Xeon).", "r²SCAN response to a field in VASP, 4 runs (100 atoms): 1,955 to 2,726 s each on 16 vCPUs (AMD EPYC).", "r²SCAN+rVV10 force constants in VASP, 4 runs (100 atoms): 564 to 1,405 s each on 16 vCPUs (AMD EPYC, Intel Xeon).", "r²SCAN+rVV10 elastic constants in VASP, 6 runs (100 atoms): 1,078 to 1,606 s each on 16 vCPUs (AMD EPYC, Intel Xeon).", "HSE06 levels in VASP, 4 runs (100 atoms): 133 to 197 s each on 16 vCPUs (AMD EPYC).", "r²SCAN optical spectrum in VASP, 4 runs (100 atoms): 634 to 961 s each on 16 vCPUs (AMD EPYC)."]}